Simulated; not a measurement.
{"formula": "ScPtGa", "space_group": "Pnma", "property": "surface energy and work function", "of": {"face": "(1 0 0)", "termination": "Sc, with Ga at 1.13 Å beneath it as cut"}, "method": {"name": "r²SCAN on a slab", "program": "dft", "known_error": "In our r²SCAN tests, work functions were 0.2 eV too low on average and up to 0.7 (37 faces of 16 crystals), and five elements' mean surface energies within 21% of measurement; compounds' are untested."}, "notes": ["The surface stress is rough: in our test on one face of a metal, it went from 0.8 to 1.9 N/m with the mesh and the thickness.", "The cut parts a slightly buckled plane of atoms, and a face that ends in the whole plane can have very different values.", "The slab is bare and stoichiometric. A learned potential (PET-OMat) chose its cut and starting positions, from which r²SCAN relaxed it. A reconstruction may have been missed, and no other thickness was tried.", "The values leave out spin–orbit coupling."], "values": {"surface_energy_J_per_m2": 1.49, "work_function_eV": 2.92, "tensile_surface_stress_averaged_over_directions_N_per_m": 0.7, "outer_atoms_move_out_from_slab_middle_A": {"Sc": -0.34}}, "structure": {"cell": {"a": 6.357, "b": 4.335, "c": 7.514}, "sites": [["Sc", "4c", 0.0094, 0.25, 0.2082], ["Pt", "4c", 0.2681, 0.25, 0.9081], ["Ga", "4c", 0.1874, 0.25, 0.5789]], "relaxed_in": "r²SCAN", "starting_structure": "a calculated one from the Materials Project", "slab": {"atoms": 24, "thickness_A": 12.7, "surface_cell": {"a": 4.34, "b": 7.51, "gamma": 90.0}}}, "ground_state": {"method": "r²SCAN", "program": "dft", "energy_above_hull_meV_per_atom": 0, "magnetic_order": "none"}, "notes_on_the_results": {"notes": ["The cut breaks 18.4 Sc–Ga (2.97 Å), 18.4 Sc–Pt (2.93 to 3.27 Å), 6.1 Pt–Ga (2.67 Å) and 6.1 Sc–Sc (3.24 Å) bonds per nm², for the two new faces together."]}, "run_times": {"this_property": ["The learned potential PET-OMat, first guess at the structure, which DFT may not use (12 atoms): 12 s on 4 vCPUs (AMD EPYC).", "The learned potential PET-OMat, screening and relaxations of candidate slabs, 3 runs (at most 112 atoms): from 39 s (1 face) to 3.0 min (13 faces) on 16 vCPUs (AMD EPYC), summing to 4.4 min.", "r²SCAN relaxation in a fixed cell (48 atoms, 20 k-points, cell with vacuum, 6 steps): 5 s on one H100 GPU.", "r²SCAN single point, 3 runs: from 2.9 min (12 atoms, 1,053 k-points) to 3.1 min (48 atoms, 48 k-points, cell with vacuum) on 4 vCPUs (Intel Xeon), summing to 9.0 min.", "r²SCAN single point, 3 runs: from 31 s (12 atoms, 1,144 k-points) to 59 s (24 atoms, 117 k-points, cell with vacuum) on 16 vCPUs (Intel Xeon), summing to 2.3 min.", "r²SCAN relaxation in a fixed cell, 2 runs (24 atoms, cell with vacuum, 5 steps): 32 s (45 k-points) and 56 s (54 k-points) on 16 vCPUs (Intel Xeon).", "Together these used 2.8 vCPU-hours and 5 s of an H100.", "These runs were for 3 cuts of its faces together."]}}